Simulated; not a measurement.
{"step": "SiH2OC(CH3)(CHC(CH3)(O))* → SiHOC(CH3)(CHC(CH3)(O))* + H*", "face": "Ru(0001)", "about": "Part of a network of reactions for the thermal atomic layer deposition of Ru on itself. The slab was cut from the crystal at rev-vdW-DF2's lattice (a = 2.711, c = 4.276 Å), and is 6.4 Å thick, with its lowest 50% of atoms held. In rev-vdW-DF2's tests of this slab with Cl, CO and an adatom, a finer k-mesh than the energies' moved an energy of adsorption by up to 0.01 eV (0.5%), a wider cell (where the site was the same) by 0.01 eV (0.6%), and more held layers by 0.07 eV (3.3%), where the percentages are of those energies' mean size.", "method": "Plane-wave PAW DFT in our DFT code. rev-vdW-DF2 made the structures and vibrations, from starts that learned potentials proposed, and r²SCAN+rVV10, optB88-vdW and RPBE are single points on those structures. optB88-vdW is close kin to rev-vdW-DF2, so their agreement shows little, and RPBE has no dispersion, so it binds large fragments too weakly. A star marks what is adsorbed. Each fragment is alone in its cell on a clean face, where a film that grows is crowded and rough. Energies are electronic, with no zero-point energy unless they say so. The slab is Ru64, with its lowest 32 atoms held, in a cell of 1.02 nm² by 25 Å, with a dipole correction. Its k-mesh is 2×2 shifted for structures and 3×3 shifted for energies, which are extrapolated from a Gaussian smearing of 0.2 eV. Each energy had a search for lower electronic states. rev-vdW-DF2's also tested for a magnet, and the other methods have spin only where it found one. Wavenumbers are with the slab held still, so by the reduced mass the stretch of a bond to one of its atoms is too low, by up to about half where that atom is much the lighter. Reactants and products are each at their lowest found, and apart, from runs that aren't among those timed here. Atoms count as bonded within 1.22 times the sum of their covalent radii plus 0.1 Å, and hollows of different stacking aren't told apart.", "search": "The learned potential PET-MAD began 18 scans and 40 guesses with the bonds half made, and refined the lowest, which it also tried at 24 other places. Another learned potential climbed from 32 copies of the lowest tops. DFT tried 3 of the lowest paths, and a lower one may exist. Moves between sites and conformers are taken to be faster than the step. One calculator jumped between all these structures, which is the likely cause of any warning on its trajectory's energy.", "known_errors": ["Against 15 barriers of small molecules on Ru, Rh, Ir and NiAl, derived from measurements (three are those of functionals that match molecular beams, one of them RPBE), the mean absolute error was 0.41 eV (46% of the mean size) in rev-vdW-DF2, 0.50 (55%) in r²SCAN+rVV10, 0.35 (39%) in optB88-vdW and 0.16 (18%) in RPBE. On average rev-vdW-DF2 put the 7 from the gas 0.56 eV (77%) too low, the 5 splittings on the surface 0.29 eV (31%) too low and the 3 recombinations 0.28 eV (22%) too high. In rev-vdW-DF2, 29 differences between them of over 0.2 eV (0.87 on average) were 58% off, and 86% had the right sign. So rev-vdW-DF2 missed our pass mark (0.2 eV and 25%, with differences under 50% off and 85% right in sign). RPBE met it. Trends between faces are barely tested. No measured case had a halogen, a precursor or a large ligand, or was on Mo or a silicide.", "A random 162 steps were searched again on PET-MAD alone, about three times as hard and from another seed. In rev-vdW-DF2 its top was over 0.1 eV lower (about 14% of a typical barrier) in 24, and that much higher in 11. Only 10 of the lower ones were converged saddles that lead to the products, and those were at most 0.5 eV lower.", "As a test of the program alone, VASP made r²SCAN+rVV10 single points on the same structures for 1099 steps of smaller fragments without spin. Its barriers differed from our DFT code's by a mean 0.004 eV (0.6% of their mean size), and by at most 0.03."], "outcome": "The top is a saddle that was converged on DFT's forces, with a negative curvature along its mode. DFT relaxations from its two sides gave the structures before and after it. Those could stop at 0.05 eV/Å, so either may be a shelf and no true minimum.", "top_above_the_reactants_eV": {"rev-vdW-DF2": 0.04, "r²SCAN+rVV10": 0.09, "optB88-vdW": 0.04, "RPBE": -0.02, "range": "0.11 eV, of values near zero (0.05 eV without RPBE)"}, "reaction_energy_eV": {"rev-vdW-DF2": -0.09, "r²SCAN+rVV10": -0.07, "optB88-vdW": -0.08, "RPBE": -0.09, "range": "0.02 eV, of values near zero (0.02 eV without RPBE)", "signs": "agree"}, "rates": {"about": "By transition-state theory, at kT/h over the highest in free energy of the top and the two sides, with no tunnelling, diffusion or count of equivalent paths. Where two fragments meet, a constant is per site, and is to be multiplied by both coverages. The adsorbate's atoms vibrate harmonically on a rigid slab, with imaginary modes and those under 50 cm⁻¹ raised to that, which understates the entropy of what is loosely bound.", "°C": [200, 300, 400], "forward": {"rev-vdW-DF2_zero_point_change_to_the_top_eV": -0.05, "rev-vdW-DF2_prefactor_over_the_top_at_300_°C_per_s": "2.5e+13", "log10_rate_constant_per_s": {"rev-vdW-DF2": [13.0, 13.1, 13.1], "r²SCAN+rVV10": [12.9, 13.1, 13.1], "optB88-vdW": [13.0, 13.1, 13.1], "RPBE": [13.0, 13.1, 13.1], "range": [0.1, 0.0, 0.0], "range_without_RPBE": [0.1, 0.0, 0.0]}}, "backward": {"rev-vdW-DF2_zero_point_change_to_the_top_eV": -0.01, "rev-vdW-DF2_prefactor_over_the_top_at_300_°C_per_s": "2.2e+13", "log10_rate_constant_per_s": {"rev-vdW-DF2": [11.6, 11.9, 12.1], "r²SCAN+rVV10": [11.8, 12.1, 12.3], "optB88-vdW": [11.7, 12.0, 12.2], "RPBE": [11.6, 11.9, 12.2], "range": [0.2, 0.2, 0.2], "range_without_RPBE": [0.2, 0.2, 0.2]}}}, "in_rev-vdW-DF2": {"apart": {"SiH2OC(CH3)(CHC(CH3)(O))*": "O to 1 Ru (×2); C to 1 Ru (×2); Si to 3 Ru; H to 1 Ru", "SiHOC(CH3)(CHC(CH3)(O))*": "O to 1 Ru (×2); C to 1 Ru (×2); Si to 3 Ru", "H*": "H to 3 Ru"}, "along_the_path": {"before": {"eV_against_the_top_on_the_structures_mesh": -0.04, "parting_Si15–H17_Å": 1.82, "bonded": "C to 1 Ru (×2); O to 2 Ru; C to 2 Ru; Si to 3 Ru; H to 1 Ru"}, "top": {"eV_against_the_top_on_the_structures_mesh": 0.0, "parting_Si15–H17_Å": 2.28, "bonded": "C to 1 Ru (×2); O to 2 Ru; C to 2 Ru; Si to 3 Ru; H to 1 Ru"}, "after": {"eV_against_the_top_on_the_structures_mesh": -0.12, "parting_Si15–H17_Å": 3.0, "bonded": "C to 1 Ru (×2); O to 2 Ru; C to 2 Ru; Si to 3 Ru; H to 3 Ru"}}, "at_the_top": {"bonds_to_the_slab_Å": {"C5–Ru(s)": [2.16], "O6–Ru(s)": [2.17, 2.23], "C7–Ru(s)": [2.46, 2.49], "C9–Ru(s)": [2.19], "Si15–Ru(s)": [2.38, 2.4, 3.01], "H17–Ru(s)": [1.66]}, "own_bonds_Å": {"C1–C5": 1.51, "C5–O6": 1.39, "C5–C7": 1.46, "C7–C9": 1.46, "C9–C10": 1.52, "C9–O14": 1.41, "O14–Si15": 1.68, "Si15–H16": 1.5}, "bader_charge_e": -0.43, "bader_charges_e": {"C1": 0.03, "C5": 0.41, "O6": -0.99, "C7": -0.13, "C9": 0.38, "C10": 0.01, "O14": -1.31, "Si15": 1.82}, "work_function_eV": {"clean": 5.3, "with_it": 4.74}, "d_band_centre_of_the_bonded_atoms_when_clean_eV": -1.46, "largest_move_of_a_slab_atom_Å": 0.13, "wavenumbers_cm-1": "383i 84 100 123 140 185 198 228 237 240 252 258 262 312 329 364 405 442 466 539 564 600 719 767 794 842 882 946 971 989 1002 1050 1119 1190 1231 1338 1344 1353 1381 1404 1424 1429 1774 2100 2828 2903 2925 2958 3020 3034 3034", "structure_Å": "C1 0.00 0.00 3.00; H2 -0.90 -0.63 3.10; H3 0.83 -0.63 2.64; H4 0.28 0.40 3.99; C5 -0.25 1.15 2.05; O6 0.90 1.88 1.75; C7 -1.53 1.84 2.15; H8 -2.33 1.21 2.55; C9 -1.81 3.26 2.26; C10 -0.78 4.23 2.80; H11 -0.87 4.25 3.90; H12 0.25 3.97 2.54; H13 -0.99 5.27 2.46; O14 -3.04 3.53 2.91; Si15 -4.28 4.20 1.99; H16 -5.17 4.67 3.10; H17 -3.41 6.26 1.56; Ru(s) -0.93 0.71 0.04; Ru(s) 1.80 0.78 0.04; Ru(s) 0.50 3.06 -0.02; Ru(s) -2.20 3.10 0.11; Ru(s) -4.99 3.06 0.03; Ru(s) -3.61 5.50 0.10"}}, "run_times": ["a search for a fragment's poses with the learned potential PET-MAD (81 atoms): 753 s on 16 vCPUs (AMD EPYC).", "a search for a step's saddles with the learned potential PET-MAD (81 atoms): 1,154 s on 16 vCPUs (AMD EPYC).", "rev-vdW-DF2 search for a saddle and its ends in our DFT code, with the learned potential PET-MAD choosing the steps (81 atoms): 779 s on 16 vCPUs (AMD EPYC).", "rev-vdW-DF2 relaxation of a slab in our DFT code (64 atoms): 29 s on 16 vCPUs (AMD EPYC).", "rev-vdW-DF2 single point on a slab in our DFT code, with a search for lower electronic states, 3 runs (64 to 81 atoms): 18 to 351 s each on 16 vCPUs (AMD EPYC).", "r²SCAN+rVV10 single point on a slab in our DFT code, with a search for lower electronic states, 2 runs (64 to 81 atoms): 115 to 246 s each on 16 vCPUs (AMD EPYC).", "optB88-vdW single point on a slab in our DFT code, with a search for lower electronic states, 2 runs (64 to 81 atoms): 35 to 50 s each on 16 vCPUs (AMD EPYC).", "RPBE single point on a slab in our DFT code, with a search for lower electronic states, 2 runs (64 to 81 atoms): 31 to 82 s each on 16 vCPUs (AMD EPYC).", "searches for saddles and their ends with a learned potential, and not DFT (81 atoms): 26 s on one shared H100.", "rev-vdW-DF2 force constants of an adsorbate by finite differences in our DFT code, 3 runs (81 atoms): 566 to 825 s each on 16 vCPUs (AMD EPYC)."]}